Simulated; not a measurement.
{"formula": "LaCu2SbAs", "space_group": "P4/nmm", "property": "relaxed structure and formation energy", "method": {"name": "r²SCAN", "program": "our DFT code", "known_error": "On compounds other than oxides and halides in our tests, it missed measured formation enthalpies by 0.06 eV per atom and volumes by 1.6% on average. Its competing phases and elements may have used any of our builds. Put on one zero, their energies agreed within 0.13 meV per atom in nine of ten, but about one magnetic run in fifty ended in another state."}, "notes": ["A learned potential took the relaxation's first steps, and DFT finished it. No distortion of lower symmetry was looked for, except any that an order of spins or orbitals brings, so the crystal may be unstable against one.", "The values with spin–orbit coupling rest on a further run, with no atom moved. All the others leave it out.", "The hull is built from a list of measured and predicted phases of these elements, in the same method. Most of those were relaxed by a learned potential and then loosely by DFT, which in a few left the potential's cell as it was.", "In our tests the cohesive energies of 22 transition metals missed by 0.4 eV per atom on average, and a compound carries its elements' errors in proportion.", "The states at the Fermi level are averaged over about 0.1 eV.", "A label such as Cu1 counts that element's sites, in the structure's order.", "Our list of phases has no other structure of this formula, so none was compared."], "values": {"formation_energy_eV_per_atom": -0.686, "energy_above_hull_meV_per_atom": 60, "cohesive_energy_eV_per_atom": 4.11, "band_gap_eV": 0.0, "states_at_fermi_level_per_eV_per_atom": 0.2, "unenhanced_sommerfeld_coefficient_mJ_per_K2_per_mol_of_atoms": 0.47, "density_g_per_cm3": 7.58, "volume_Å3_per_atom": 20.27, "magnetic_order": "none", "formation_energy_with_spin_orbit_eV_per_atom": -0.686, "band_gap_with_spin_orbit_eV": 0.0, "states_at_fermi_level_with_spin_orbit_per_eV_per_atom": 0.2, "dimensions_of_bonding": 3, "is_polar": false, "nearest_neighbours_Å": {"Cu–As": 2.48, "Cu–Sb": 2.56, "La–As": 3.24}, "neighbours": {"La": "4 As at 3.24 Å, 9 Cu (1 at 3.36, 4 at 3.44 and 4 at 3.48 Å) and 4 Sb at 3.43 Å [1 more Sb at 4.04 Å]", "Cu1": "4 Sb at 2.65 Å, 4 Cu at 3.19 Å and 4 La at 3.48 Å", "Cu2": "4 As at 2.48 Å, 1 Sb at 2.56 Å and 5 La (1 at 3.36 and 4 at 3.44 Å)", "Sb": "5 Cu (1 at 2.56 and 4 at 2.65 Å) and 4 La at 3.43 Å [1 more La at 4.04 Å]", "As": "4 Cu at 2.48 Å and 4 La at 3.24 Å [distorted AsCu₄La₄ triangular dodecahedron]"}, "lowest_mixture_of_other_formulas": [{"formula": "LaCuSbAs", "space_group": "P4/nmm", "share_of_atoms": 0.8, "formation_energy_eV_per_atom": -0.933, "structure_is_from": "our own calculations"}, {"formula": "Cu", "share_of_atoms": 0.2}], "energy_above_that_mixture_meV_per_atom": 60}, "structure": {"origin_choice": 2, "cell": {"a": 4.513, "c": 9.955}, "sites": [["La", "2c", 0.25, 0.25, 0.2664], ["Cu", "2a", 0.75, 0.25, 0], ["Cu", "2c", 0.25, 0.25, 0.604], ["Sb", "2c", 0.25, 0.25, 0.8611], ["As", "2b", 0.75, 0.25, 0.5]], "relaxed_in": "r²SCAN", "before_relaxation": {"source": "a calculated one from the Open Quantum Materials Database", "space_group": "P4/nmm", "origin_choice": 2, "cell": {"a": 4.515, "c": 9.985}, "sites": [["La", "2c", 0.25, 0.25, 0.2643], ["Cu", "2a", 0.75, 0.25, 0], ["Cu", "2c", 0.25, 0.25, 0.6054], ["Sb", "2c", 0.25, 0.25, 0.8606], ["As", "2b", 0.75, 0.25, 0.5]]}}, "repeats": [{"of": "relaxation and ground state", "report": ["VASP relaxed LaCu₂SbAs again in r²SCAN, from our DFT code's structure but with its own starting spins, with VASP's own PAW files and energies of the elements. Our DFT code's values are in brackets.", "It has space group P4/nmm, with a = 4.514 Å (4.513 Å), c = 9.941 Å (9.955 Å), and no atom shifted by more than 0.009 Å within the cell.", "Formation energy: −0.690 eV per atom (−0.686).", "Volume: 20.26 Å³ per atom (20.27).", "Gap: 0.00 eV (0.00)."], "run_times": {"this_calculation": ["The learned potential PET-OMat, finite-difference Hessian to precondition DFT's relaxation (10 atoms): 9 s on 4 vCPUs (AMD EPYC)."]}}], "notes_on_the_results": {"notes": ["Through its 4 As, La shares a face with 1 Cu, edges with 4 La and 4 Cu, and corners with 4 La (La–As–La 88°) and 4 Cu. Through its 4 As, Cu2 shares a face with 1 La, edges with 4 La and 4 Cu, and corners with 4 La and 4 Cu (Cu–As–Cu 131°). That count leaves out Sb.", "The formation energy is relative to double hcp La, fcc Cu, rhombohedral Sb and black As (not its usual form).", "No lower state came from starting with parallel spins."]}, "run_times": {"relaxation_and_ground_state": ["The learned potential PET-MAD, first guess at the structure, which DFT may not use (10 atoms): 17 s on 4 vCPUs (AMD EPYC).", "Our DFT code, r²SCAN single point, 5 runs (10 atoms): from 10 s (192 k-points, light settings) to 22 s (432 k-points) on 4 vCPUs (AMD EPYC), summing to 80 s.", "Our DFT code, r²SCAN relaxation, 2 runs (10 atoms): 8 s (192 k-points, 6 steps) and 14 s (432 k-points, 4 steps) on 16 vCPUs (AMD EPYC).", "Our DFT code, r²SCAN single point with band energies (10 atoms, 216 k-points, bands at 115 k-points): 10 s on 16 vCPUs (AMD EPYC).", "Our DFT code, r²SCAN single point with density of states (10 atoms, 147 k-points, 1,176-point k-mesh for the density of states): 9 s on 16 vCPUs (AMD EPYC).", "Our DFT code, r²SCAN+SOC single point with density of states (10 atoms, 147 k-points, 1,176-point k-mesh for the density of states): 29 s on 16 vCPUs (AMD EPYC).", "Together these used 25 vCPU-minutes."]}}